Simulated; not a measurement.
{"formula": "Sr5N2S2", "space_group": "C2/m", "property": "band gap", "method": {"name": "HSE06, without phonons or spin–orbit coupling, but for the values that name the coupling", "program": "dft", "known_error": "In our tests on 150 semiconductors to which it gave 1 to 4 eV, HSE06 missed the measured gap by 0.3 eV on average, and was up to about 1 eV too narrow in ionic ones."}, "notes": ["Coordinates of k are in the reciprocal axes of the conventional cell."], "values": {"band_gap_eV": 1.67, "gap_type": "indirect", "valence_top_at": "zone-boundary point k = (0, 0, 0.5)", "conduction_bottom_at": "Γ", "least_direct_gap_eV": 1.78, "least_direct_gap_at": "Γ", "band_gap_with_spin_orbit_eV": 1.67}, "structure": {"cell": {"a": 13.908, "b": 4.908, "c": 8.007, "beta": 125.07}, "sites": [["Sr", "2a", 0, 0, 0], ["Sr", "4i", 0.1209, 0, 0.7383], ["Sr", "4i", 0.3529, 0, 0.6222], ["N", "4i", 0.1115, 0, 0.4177], ["S", "4i", 0.3787, 0, 0.0332]], "relaxed_in": "r²SCAN+rVV10", "starting_structure": "a calculated one from the Alexandria database"}, "ground_state": {"method": "r²SCAN+rVV10", "program": "dft", "energy_above_hull_meV_per_atom": 65, "band_gap_eV": 1.08, "magnetic_order": "none"}, "notes_on_the_results": {"notes": ["Spin–orbit coupling doesn't change the gap in r²SCAN on this structure, and so is taken not to change HSE06's."]}, "run_times": {"this_property": ["HSE06 single point with band energies (9 atoms, 72 k-points, bands at 2 k-points): 16 s on 16 vCPUs (Intel Xeon).", "r²SCAN single point, 2 runs (9 atoms): 15 s (45 k-points) and 25 s (192 k-points) on 4 vCPUs (Intel Xeon).", "r²SCAN single point with band energies, 2 runs (9 atoms, 45 k-points): 14 s (bands at 20 k-points) and 27 s (bands at 90 k-points) on 4 vCPUs (Intel Xeon).", "r²SCAN+SOC single point with band energies (9 atoms, 45 k-points, with a search for the band edges over many further k-points): 17 s on 16 vCPUs (Intel Xeon).", "Together these used 14 vCPU-minutes.", "Of these, the runs added for a study of the band edges with spin–orbit coupling (methods run: r²SCAN, r²SCAN+SOC) used 9.9 vCPU-minutes.", "A calculation may also rest on runs that weren't added for it."]}}